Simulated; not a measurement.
{"property": "adsorption energy", "adsorbate": "thiophene", "adsorbate_name": "thiophene", "adsorbate_formula": "C4H4S", "surface": "bare Mo(110)", "series": ["Adsorption of aromatic rings on bare Mo(110), changing the ring", "Adsorption of thiophene on the close-packed faces of bare metals, changing the metal", "Adsorption of thiophene on the metals, nitrides and oxides that meet in selective deposition, changing the surface"], "definition": "The energy of the slab with one adsorbate, less those of the relaxed clean slab and the free adsorbate, so that a negative one means binding. It has no zero-point, thermal or spin–orbit term.", "method": "Plane-wave PAW DFT, with a dipole correction and Gaussian smearing of 0.2 eV, extrapolated to none. r²SCAN+rVV10 relaxed the slabs at a cutoff of 570 eV with a Γ-centred 3×3 mesh. rev-vdW-DF2 and vdW-DF2 each relaxed the lowest structure and its references again, with no search of its own (so a looser form may be lower in it) and with the slab scaled to its own lattice, at 510 eV (570 for vdW-DF2). The free adsorbate is in a box, at Γ with 0.01 eV of smearing, relaxed from a conformer that the learned potential OrbMol chose. The DFT code's cutoffs are the middle of a smooth edge, and its single points have its search for lower electronic states. The slab's runs have no spin.", "slab": "The slab was cut from the bulk crystal, with 4 atomic layers. The lowest 2 are held at the bulk's places. Its cell has 64 Mo, and one adsorbate on one side, which is 0.89 per nm².", "search": "The learned potential PET-MAD with D3 and another learned potential proposed poses from 240 starts and 64 further moves. DFT took a few steps in 12 trials, and went on to relax 5. The search was for the whole molecule, and didn't look for its reactions, whose products may lie much lower. Starts were put in contact, so a barrier may lie between the gas and a structure here.", "known_errors": "Against 16 measured energies of NH₃ and small organic molecules on Cu, Ag, Au and Pt, r²SCAN+rVV10 failed our check. It missed them by 0.22 eV on average (31% of their mean), always binding too strongly, and changes between like cases by 0.22 eV (42%). The other methods' errors in the energies were 11% in rev-vdW-DF2, 34% in vdW-DF2 and 55% in RPBE (4 cases). Against the RPA on its own structures, on Cu, Ru, Mo and TiN, r²SCAN+rVV10 bound molecules more strongly by 0.42 eV on average (44%, in 38 cases), and atoms and radicals by 0.45 eV (12%, in 17). rev-vdW-DF2 did so by 21% and 13%. In 70 random cases, two searches that were at least as thorough as this one differed by over 0.05 eV in five (by up to 1.2 eV, or about 50%), and in a sixth only one of them found a minimum with the molecule whole. So a lower structure is missed in a few per cent or more. In 25 cases, 1.3 to 2 times the area moved the energy by 0.02 eV on average (1%), and 0.19 at most. On ten metallic faces two more held layers moved CO's and O's energies by 0.06 eV on average (2%), and by 0.13 at most.", "adsorption_energy_eV": {"r²SCAN+rVV10": -2.88, "rev-vdW-DF2": -2.64, "vdW-DF2": -1.23}, "agreement": "The 3 functionals agree on the sign. They span 1.65 eV, or 57% of r²SCAN+rVV10's value.", "lower_product_from_another_start": {"about": "So in r²SCAN+rVV10 the whole adsorbate is at best metastable. The barrier to this wasn't calculated and may be high, and other products may lie lower.", "binding": "Its S is bonded to 2 Mo of the surface; 1 of its C is bonded to 3 Mo of the surface; 3 of its C are each bonded to 1 Mo of the surface; 1 of its H is bonded to 1 Mo of the surface. It has rearranged. Within the adsorbate 1 S–C bond opened.", "energy_from_the_same_zero_eV": {"r²SCAN+rVV10": -4.44, "rev-vdW-DF2": -4.09, "vdW-DF2": -2.66}}, "log10_of_the_desorption_rate_per_s": {"about": "Only an estimate, which takes the binding energy for the barrier. Its prefactor of 1e16 per second is assumed, and could be off by two or three powers of ten. Each 0.1 eV of error in the energy is about another, and r²SCAN+rVV10 mostly binds too strongly, so the true rate is probably higher, and may lie outside the range. A reaction may come first.", "150 °C": {"r²SCAN+rVV10": -18, "range_over_the_functionals": [-18, 1]}, "300 °C": {"r²SCAN+rVV10": -9, "range_over_the_functionals": [-9, 5]}}, "in_r²SCAN+rVV10": {"geometry": {"about": "A bond here is a distance within 0.4 Å of the sum of two covalent radii, or 0.3 Å with H.", "binding": "3 of its C are each bonded to 1 Mo of the surface; its S is bonded to 1 Mo of the surface; 1 of its C is bonded to 2 Mo of the surface.", "bonds_to_the_surface": {"adsorbate C (which had bonds to 2 C and 1 H) to surface Mo": {"ang": [2.15, 2.46], "bond_index_ICOBI": [0.5, 0.23]}, "adsorbate S (which had bonds to 2 C) to surface Mo": {"ang": [2.46], "bond_index_ICOBI": [0.44]}, "adsorbate C (which had bonds to 1 C, 1 H and 1 S) to surface Mo": {"ang": [2.18, 2.41, 2.42], "bond_index_ICOBI": [0.57, 0.3, 0.25]}}, "height_of_its_lowest_C_over_the_outermost_Mo_ang": 1.89, "its_most_changed_bonds_free_and_adsorbed_ang": {"S–C": [[1.709, 1.855], [1.709, 1.811]], "C–C": [[1.368, 1.471], [1.368, 1.466], [1.417, 1.444]], "C–H": [[1.078, 1.102], [1.081, 1.09], [1.078, 1.086], [1.081, 1.083]]}, "largest_move_in_the_slab_but_for_H_ang": {"Mo": 0.15}, "shortest_distance_to_its_periodic_images_ang": 6.66}, "parts_of_the_energy_eV": {"straining_the_slab": 0.23, "straining_the_adsorbate": 2.38, "joining_the_two_in_those_shapes": -5.49}, "rVV10's_term_within_the_whole_eV": -0.6, "bader_charges_e": {"net_on_the_adsorbate's_atoms": -1.05, "at_its_closest_bonds_before_and_after": {"adsorbate S (which had bonds to 2 C)": [0.26, -0.06], "adsorbate C (which had bonds to 1 C, 1 H and 1 S)": [-0.24, -0.35], "adsorbate C (which had bonds to 2 C and 1 H)": [0.01, -0.19], "surface Mo": [-0.07, 0.33]}}, "dipole_of_the_free_adsorbate_debye": 0.51, "work_function_clean_and_covered_eV": [4.74, 4.09], "d_band_centre_of_the_clean_site_from_the_fermi_level_eV": {"Mo": -0.22}, "other_relaxed_structures": [{"binding": "Its S is bonded to 1 Mo of the surface; 4 of its C are each bonded to 1 Mo of the surface.", "closest_bonds": ["adsorbate S (which had bonds to 2 C) to surface Mo, 2.46 Å", "adsorbate C (which had bonds to 1 C, 1 H and 1 S) to surface Mo, 2.17 Å"], "energy_from_the_same_zero_eV": -2.86}], "structure": {"about": "In Å, from the slab's nearest atom, with z along the outward normal.", "cell_ang": [[10.891, 0.0, 0.0], [-3.63, 10.268, 0.0], [0.0, 0.0, 28.0]], "adsorbate": ["C 0.93 -0.98 2.06", "C -0.16 -0.03 2.14", "C -1.43 -0.70 1.83", "S -1.25 -2.47 2.34", "C 0.55 -2.39 2.19", "H 1.91 -0.68 2.43", "H -0.10 0.86 2.74", "H -2.33 -0.25 2.27", "H 1.07 -3.02 2.90"], "nearest_atoms_of_the_slab": ["Mo 0.00 0.00 0.00", "Mo 0.96 -2.59 0.05", "Mo -2.76 0.01 -0.06", "Mo -1.86 -2.62 -0.04", "Mo 2.75 -0.01 -0.08", "Mo -0.92 2.58 -0.09", "Mo 3.63 -2.60 -0.09", "Mo -0.91 -5.17 -0.10", "Mo 1.80 -5.18 -0.07", "Mo 1.80 2.56 -0.10", "Mo -3.63 2.53 -0.08"]}}, "as_the_other_functionals_relaxed_it": {"rev-vdW-DF2": {"lattice_longer_by_percent": 0.1, "bond_from_its_C_to_Mo_ang": 2.16}, "vdW-DF2": {"lattice_longer_by_percent": 2.7, "binding": "Its S is bonded to 1 Mo of the surface; 2 of its C are each bonded to 1 Mo of the surface; 1 of its C is bonded to 2 Mo of the surface.", "bond_from_its_S_to_Mo_ang": 2.55}}, "orbital_levels_from_the_vacuum_eV": {"about": "An empty level within 1.2 eV of the vacuum is left out.", "r²SCAN+rVV10": {"free_adsorbate": {"highest_filled": -6.04}}}, "runs_below": "They are those on the slab with its adsorbate, and any that ran out of memory. The references' had like inputs, and are left out with their warnings. The first steps were stopped after six on purpose, which the DFT code can call a failure.", "run_times": ["relaxations with a learned potential, and not DFT (73 atoms): 36 s on one shared H100.", "search for poses with the learned potential PET-MAD-S 1.6.0 and D3 (73 atoms): 569 s on 16 vCPUs (AMD EPYC).", "r²SCAN+rVV10 first steps from several poses in the DFT code, 4 runs (73 atoms): 863 to 2,078 s each on 8 vCPUs (AMD EPYC, Intel Xeon).", "r²SCAN+rVV10 relaxation, 5 runs (73 atoms): 437 to 743 s each on 8 vCPUs (AMD EPYC).", "run in the DFT code that needed more memory, 2 runs: 310 to 520 s each on 8 vCPUs (AMD EPYC).", "r²SCAN+rVV10 single point (73 atoms): 462 s on 16 vCPUs (AMD EPYC).", "r²SCAN+rVV10 single point, 2 runs (73 atoms): 379 to 446 s each on 8 vCPUs (AMD EPYC).", "rev-vdW-DF2 relaxation, 2 runs (73 atoms): 386 to 557 s each on 8 vCPUs (AMD EPYC).", "rev-vdW-DF2 single point, 2 runs (73 atoms): 121 to 179 s each on 8 vCPUs (AMD EPYC).", "vdW-DF2 relaxation, 2 runs (73 atoms): 529 to 644 s each on 8 vCPUs (AMD EPYC).", "vdW-DF2 single point, 2 runs (73 atoms): 86 to 92 s each on 16 vCPUs (AMD EPYC)."]}